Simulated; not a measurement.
{"formula": "KNaLaTaO5", "space_group": "P4/nmm", "property": "electronic permittivity and Born charges", "method": {"name": "HSE06 perturbation theory, with the ions held, on the structure from r²SCAN", "program": "dft", "known_error": "In our tests of HSE06 on 19 crystals without moments, the electronic permittivity was typically 2% from the measured one, and at worst 35% too low."}, "notes": ["The indices and the reflectance, at normal incidence, hold well below the gap and above the vibrations, and the polarisability is by Clausius and Mossotti's relation. A single permittivity is a mean over directions, and the single index and the reflectance follow from the mean electronic permittivity. The principal indices are listed lowest first, and the birefringence is their spread.", "Tensors have x along a and y in the plane of a and b, and a Born tensor is that of the atom at its site's listed position, with a row for each direction of the field. An element's sites are numbered in the structure's order.", "The structure's stability wasn't tested in HSE06.", "The values leave out spin–orbit coupling.", "The remaining notes are on the crystal's structure and ground state.", "In a wide-gap oxide of Ti, V, Nb, Ta, Mo or W, the gap in r²SCAN is typically 0 to 15% below the measured edge of absorption, by our tests."], "values": {"electronic_permittivity": 3.15, "refractive_index": 1.77, "principal_refractive_indices": [1.741, 1.79, 1.79], "birefringence": 0.049, "reflectance_below_the_gap": 0.078, "electronic_polarisability_Å3_per_formula_unit": 13.9, "electronic_permittivity_tensor": [[3.2, 0, 0], [0, 3.2, 0], [0, 0, 3.03]], "born_charges_e": [{"site": "K", "mean": 1.23, "tensor": [[1.18, 0, 0], [0, 1.18, 0], [0, 0, 1.34]]}, {"site": "Na", "mean": 1.2, "tensor": [[1.21, 0, 0], [0, 1.21, 0], [0, 0, 1.19]]}, {"site": "La", "mean": 3.83, "tensor": [[4.04, 0, 0], [0, 4.04, 0], [0, 0, 3.42]]}, {"site": "Ta", "mean": 4.27, "tensor": [[4.71, 0, 0], [0, 4.71, 0], [0, 0, 3.4]]}, {"site": "O1", "mean": -1.8, "tensor": [[-1.11, 0, 0], [0, -1.11, 0], [0, 0, -3.16]]}, {"site": "O2", "mean": -2.19, "tensor": [[-2.51, -0.25, -0.61], [-0.25, -2.51, -0.61], [-0.33, -0.33, -1.54]]}]}, "structure": {"origin_choice": 2, "cell": {"a": 5.801, "c": 8.272}, "sites": [["K", "2a", 0.75, 0.25, 0], ["Na", "2c", 0.25, 0.25, 0.2408], ["La", "2b", 0.75, 0.25, 0.5], ["Ta", "2c", 0.25, 0.25, 0.7463], ["O", "2c", 0.25, 0.25, 0.9684], ["O", "8j", 0.0218, 0.0218, 0.6763]], "relaxed_in": "r²SCAN", "starting_structure": "a calculated one from the Materials Project"}, "ground_state": {"method": "r²SCAN", "program": "dft", "energy_above_hull_meV_per_atom": 0, "magnetic_order": "none"}, "run_times": {"this_property": ["HSE06 single point (18 atoms, 8 k-points): 9 s on 16 vCPUs (AMD EPYC).", "HSE06 DFPT permittivity and Born charges with their ground state (18 atoms, 8 k-points, further k-points of its own for the field's response): 47 s on 16 vCPUs (Intel Xeon).", "Together these used 15 vCPU-minutes."]}}